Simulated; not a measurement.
{"formula": "ZrW2", "space_group": "Fd-3m", "property": "phonon spectrum", "method": {"name": "harmonic phonons by finite displacements in r²SCAN", "program": "The DFT code for the forces and phonopy 4.13 for the interpolation, with our own scripts for the force constants and sums", "known_error": "In our tests on crystals that r²SCAN makes metals without moments, the entropy at 298 K was typically 2% from the measured one and at worst 13% too low (13 crystals), the highest optical frequency at Γ, without any longitudinal shift, typically 4% and at worst 14% (14), and the zone's boundary wasn't tested."}, "notes": ["The force constants are from frozen waves at 3 distinct wavevectors, on a superlattice that is at least 10 Å across.", "The electrons are smeared by 0.15 eV, which weakens any anomaly that comes from the Fermi surface.", "The sums over the modes are given whether or not the crystal survives to each temperature, and leave out anharmonicity, thermal expansion and the electrons' part.", "The k-points can move a metal's low modes far: in our tests a denser mesh raised one by half in one metal, and made a large imaginary one real in another.", "An instability that the Fermi surface causes between the calculated wavevectors could be missed, as could a weak one to a uniform strain.", "The Debye temperature is that of a Debye spectrum with the same mean frequency, and can lie far from the usual one, which rests on the sound waves.", "The dispersion's lines are in the reciprocal axes of the conventional cell, and run from Γ up to the wave that doubles the primitive cell. A point with * is interpolated, which is least sure for the lowest branches, and can make a real mode imaginary.", "The values leave out spin–orbit coupling."], "caution": "The crystal's structure or ground state is in some doubt; see the notes after the results.", "values": {"has_imaginary_modes": false, "highest_frequency_cm-1": 257, "optical_frequencies_at_gamma_cm-1": [142, 142, 142, 166, 166, 166, 169, 169, 205, 205, 205, 207, 207, 207, 257], "frequencies_at_zone_boundary_cm-1": {"L": [91, 91, 111, 111, 138, 147, 147, 150, 174, 179, 179, 181, 183, 183, 183, 206, 206, 239], "X": [110, 110, 124, 124, 142, 142, 143, 143, 151, 151, 163, 163, 183, 183, 205, 205, 214, 214]}, "dispersion_cm-1": {"(ζ, 0, 0)": {"ζ = 0": [0, 0, 0, 142, 142, 142, 166, 166, 166, 169, 169, 205, 205, 205, 207, 207, 207, 257], "ζ = 1/4*": [30, 30, 55, 141, 141, 141, 164, 165, 165, 166, 166, 199, 199, 205, 206, 208, 208, 253], "ζ = 1/2*": [60, 60, 102, 138, 138, 140, 159, 160, 161, 162, 162, 186, 186, 204, 204, 207, 207, 243], "ζ = 3/4*": [89, 89, 132, 132, 132, 140, 150, 151, 157, 157, 166, 170, 170, 196, 206, 206, 206, 228], "ζ = 1": [110, 110, 124, 124, 142, 142, 143, 143, 151, 151, 163, 163, 183, 183, 205, 205, 214, 214]}, "(ζ, ζ, 0)": {"ζ = 0": [0, 0, 0, 142, 142, 142, 166, 166, 166, 169, 169, 205, 205, 205, 207, 207, 207, 257], "ζ = 1/4*": [39, 42, 78, 139, 140, 140, 157, 162, 164, 166, 170, 195, 197, 201, 206, 207, 208, 250], "ζ = 1/2*": [77, 81, 124, 132, 134, 137, 144, 151, 158, 173, 174, 179, 188, 190, 199, 203, 205, 235], "ζ = 3/4*": [106, 114, 118, 120, 128, 129, 143, 153, 156, 164, 170, 175, 184, 188, 197, 205, 205, 220], "ζ = 1": [110, 110, 124, 124, 142, 142, 143, 143, 151, 151, 163, 163, 183, 183, 205, 205, 214, 214]}, "(ζ, ζ, ζ)": {"ζ = 0": [0, 0, 0, 142, 142, 142, 166, 166, 166, 169, 169, 205, 205, 205, 207, 207, 207, 257], "ζ = 1/8*": [25, 25, 49, 141, 141, 141, 163, 163, 166, 168, 168, 201, 202, 202, 207, 207, 208, 254], "ζ = 1/4*": [49, 49, 94, 137, 137, 140, 155, 155, 167, 170, 170, 193, 196, 196, 205, 207, 207, 248], "ζ = 3/8*": [74, 74, 124, 124, 131, 139, 149, 149, 171, 174, 174, 184, 189, 189, 195, 206, 206, 242], "ζ = 1/2": [91, 91, 111, 111, 138, 147, 147, 150, 174, 179, 179, 181, 183, 183, 183, 206, 206, 239]}}, "density_of_states": {"bin_width_cm-1": 20, "percent_of_modes": [0, 0, 1, 3, 5, 6, 18, 13, 20, 14, 15, 4, 1]}, "mean_frequency_cm-1": 160, "mean_frequency_by_element_cm-1": {"Zr": 175, "W": 152}, "debye_temperature_of_the_mean_frequency_K": 307, "widest_gap_cm-1": 0, "zero_point_energy_meV_per_atom": 29.7, "vibrational_free_energy_meV_per_atom": {"50 K": 29, "100 K": 26, "200 K": 8, "298 K": -21, "600 K": -154, "1000 K": -390}, "vibrational_entropy_J_per_K_mol_atoms": {"50 K": 2.4, "100 K": 10.3, "200 K": 23.9, "298 K": 33.1, "600 K": 50.1, "1000 K": 62.7}, "isochoric_heat_capacity_J_per_K_mol_atoms": {"50 K": 6.3, "100 K": 16.3, "200 K": 22.2, "298 K": 23.7, "600 K": 24.6, "1000 K": 24.8}, "isochoric_specific_heat_at_298_K_J_per_g_K": 0.155, "mean_on_site_force_constant_N_per_m": {"Zr": 170, "W": 272}, "rms_displacement_along_one_axis_at_298_K_Å": {"Zr": 0.06, "W": 0.052}, "rms_displacement_along_one_axis_at_0_K_Å": {"Zr": 0.034, "W": 0.026}}, "structure": {"origin_choice": 2, "cell": {"a": 7.632}, "sites": [["Zr", "8a", 0.125, 0.125, 0.125], ["W", "16d", 0.5, 0.5, 0.5]], "relaxed_in": "r²SCAN", "starting_structure": "a measured one from the Crystallography Open Database"}, "ground_state": {"method": "r²SCAN", "program": "dft", "energy_above_hull_meV_per_atom": 0, "magnetic_order": "none"}, "notes_on_the_results": {"notes": ["The zone's boundary is listed only where a wave doubles the cell. The softest mode there has 97% of its kinetic energy on W, and moves the atoms mostly across the wavevector. W moves furthest.", "The spectrum has no gap wider than 6 cm⁻¹.", "The remaining notes are on the crystal's structure and ground state.", "Learned potentials relaxed some other structures of this formula and put them higher, and DFT didn't calculate them, so one may still be lower."]}, "run_times": {"this_property": ["r²SCAN single point (6 atoms, 10×10×10 k-mesh): 11 s on 4 vCPUs (AMD EPYC).", "r²SCAN single point, 7 runs: from 16 s (6 atoms, 10×10×10 k-mesh) to 47 s (12 atoms, 500 k-points) on 16 vCPUs (AMD EPYC), summing to 4.2 min.", "phonopy, phonon spectrum and thermal properties from given force constants (6 atoms): 2 s on 4 vCPUs (AMD EPYC).", "phonopy, phonon density of states from given force constants (6 atoms): 2 s on 4 vCPUs (AMD EPYC).", "phonopy, phonon dispersion from given force constants (6 atoms): 2 s on 4 vCPUs (AMD EPYC).", "Together these used 69 vCPU-minutes."]}}